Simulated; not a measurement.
{"material": "amorphous Hf₀.₉Si₀.₁O₂ on InAs", "family": "amorphous insulators on silicon, germanium and other cubic channels", "design": {"channel": "InAs", "host": "Hf", "guest": "Si", "share": 0.1, "nitrogen": 0}, "what": "one cell of amorphous Hf₀.₉Si₀.₁O₂", "formula": "Hf30O66Si3", "method": "Quenched from the melt with the learned potential PET-MAD, which also gave the vibrations, and relaxed with its cell in r²SCAN (our DFT code). The gap with vibrations is from one snapshot, so its difference from the gap at rest is noisy. A gap is at Γ. It passes over one filled level for every 20 anions, and up to as many empty ones that are spread over fewer than ten atoms. The optical permittivity is from r²SCAN in VASP.", "check_against_measurements": {"summary": "This method failed its check, against internal photoemission from one group on 12 channels and photoemission from seven groups on silicon. Between channels, a change in the insulator's conduction edge over the channel's valence edge was 0.68 eV off (root mean square), where 0.5 was allowed and predicting no change gives 0.70. A change of insulator was 0.69 eV off for electrons, against 0.64, and 0.87 for holes, against 0.92. Without silica, both were about twice as far off as predicting no change. Against internal photoemission, the conduction edges of insulators other than silica lay 0.5 eV too low on silicon, on average, and 0.5 eV too high on germanium. Barriers for holes were 0.7 eV too high on average, and Al₂O₃'s and HfO₂'s on silicon 0.9 to 2.3 eV too high. Nine of the alloy channels weren't compared, SiGe among them. The channel's gap, which the barrier for electrons subtracts, is unchecked, as are the density, the permittivity and the bonds.", "properties": {}}, "caveats": ["By our own rule, a cell is partly crystallised if its cations' strongest Bragg peak is over half a perfect crystal's. Glassy ones have 0.15 to 0.4 of it, and some lie between.", "The hybrid's gaps of these glasses can miss those of real films by about 2 eV either way. Silica's is 9.9 eV against a measured 8.9 (Afanas'ev and Stesmans, 2000)."], "quench_ps": 13.8, "partly_crystallised": false, "density_g_cm3": 8.449, "optical_permittivity_zz": 3.996, "gap_ev": {"r2scan": 4.691, "hse06": 5.808, "dielectric_dependent_pbe0": 6.571, "dielectric_dependent_pbe0_with_vibrations": 6.356}, "cations": {"Hf": {"anions_around": 6.5, "median_bond_angstrom": 2.111}, "Si": {"anions_around": 4.0, "median_bond_angstrom": 1.632}}, "largest_force_left_ev_angstrom": 0.061, "structure_from_learned_potential": {"lattice_angstrom": [[10.867, 0.0, 0.0], [0.0, 10.867, 0.0], [0.0, 0.0, 10.867]], "sites_fractional": [["O", 0.6539, 0.422, 0.6425], ["O", 0.8024, 0.8141, 0.2938], ["O", 0.7592, 0.7413, 0.0734], ["Hf", 0.0237, 0.7367, 0.7171], ["Hf", 0.8497, 0.8988, 0.1414], ["O", 0.1709, 0.0526, 0.2724], ["Hf", 0.7394, 0.0209, 0.6612], ["Hf", 0.8235, 0.1907, 0.2907], ["O", 0.453, 0.7129, 0.9001], ["O", 0.3301, 0.9355, 0.5186], ["Hf", 0.1277, 0.8153, 0.9863], ["O", 0.1378, 0.0702, 0.5017], ["O", 0.2368, 0.3962, 0.8966], ["Hf", 0.3438, 0.0274, 0.9827], ["O", 0.4429, 0.3287, 0.808], ["O", 0.1312, 0.0134, 0.0012], ["O", 0.7347, 0.9543, 0.0008], ["Si", 0.3402, 0.7579, 0.8216], ["O", 0.5065, 0.951, 0.0782], ["O", 0.9203, 0.0652, 0.1456], ["Hf", 0.3542, 0.4371, 0.3654], ["Hf", 0.3298, 0.1091, 0.4207], ["O", 0.275, 0.1146, 0.821], ["O", 0.424, 0.998, 0.2995], ["O", 0.156, 0.6886, 0.5828], ["O", 0.4132, 0.3922, 0.1854], ["O", 0.0449, 0.8912, 0.8262], ["O", 0.5558, 0.5399, 0.3073], ["Hf", 0.6734, 0.6793, 0.2492], ["O", 0.7348, 0.6371, 0.4292], ["Hf", 0.5989, 0.9739, 0.4035], ["O", 0.1517, 0.6328, 0.083], ["Hf", 0.6083, 0.4044, 0.1887], ["O", 0.7586, 0.9254, 0.5005], ["Hf", 0.6307, 0.3319, 0.8154], ["Hf", 0.284, 0.2912, 0.7115], ["Hf", 0.4032, 0.9902, 0.6917], ["O", 0.6031, 0.6861, 0.6404], ["O", 0.2839, 0.8941, 0.8533], ["Hf", 0.3076, 0.7513, 0.5084], ["O", 0.5596, 0.9788, 0.5951], ["O", 0.5248, 0.1472, 0.4289], ["Hf", 0.6293, 0.2706, 0.5197], ["Hf", 0.824, 0.589, 0.9787], ["Hf", 0.5891, 0.5566, 0.5136], ["Hf", 0.9852, 0.1822, 0.5564], ["O", 0.9565, 0.09, 0.3807], ["O", 0.0109, 0.8114, 0.1307], ["O", 0.7925, 0.1735, 0.5013], ["O", 0.7777, 0.4266, 0.8916], ["O", 0.2484, 0.4159, 0.5802], ["O", 0.5015, 0.9689, 0.852], ["O", 0.9735, 0.6816, 0.9061], ["O", 0.8467, 0.6808, 0.6575], ["O", 0.9897, 0.6305, 0.4004], ["O", 0.6985, 0.6643, 0.8609], ["Hf", 0.597, 0.8166, 0.9613], ["Hf", 0.1105, 0.5288, 0.9108], ["O", 0.9769, 0.8569, 0.5925], ["O", 0.3623, 0.1599, 0.606], ["Hf", 0.8655, 0.3009, 0.0076], ["O", 0.9142, 0.0883, 0.7083], ["O", 0.0077, 0.2034, 0.9479], ["O", 0.7284, 0.1956, 0.9145], ["O", 0.2816, 0.2732, 0.3657], ["O", 0.4915, 0.3881, 0.4794], ["O", 0.7223, 0.8678, 0.7637], ["O", 0.2743, 0.7627, 0.3171], ["O", 0.9692, 0.4608, 0.0072], ["O", 0.283, 0.8662, 0.0836], ["O", 0.7239, 0.2528, 0.1333], ["O", 0.7003, 0.3267, 0.346], ["O", 0.6431, 0.1848, 0.6915], ["O", 0.0545, 0.5324, 0.726], ["O", 0.7439, 0.5234, 0.1451], ["O", 0.6994, 0.0461, 0.2484], ["O", 0.5624, 0.3955, 0.0018], ["Hf", 0.3837, 0.3316, 0.0036], ["Hf", 0.0743, 0.081, 0.8251], ["O", 0.0453, 0.8588, 0.3646], ["O", 0.2623, 0.1972, 0.0697], ["O", 0.1933, 0.5347, 0.3589], ["O", 0.3788, 0.7845, 0.6813], ["Hf", 0.0918, 0.1518, 0.1286], ["O", 0.5514, 0.8035, 0.3476], ["Hf", 0.1119, 0.6874, 0.2662], ["Hf", 0.6389, 0.0994, 0.0534], ["Si", 0.0784, 0.0021, 0.3795], ["Hf", 0.8771, 0.7713, 0.465], ["O", 0.5364, 0.7244, 0.1228], ["O", 0.9597, 0.2821, 0.1854], ["O", 0.4113, 0.6065, 0.4843], ["O", 0.9905, 0.3546, 0.5059], ["Hf", 0.4149, 0.838, 0.2106], ["O", 0.2093, 0.6849, 0.8459], ["O", 0.4768, 0.1692, 0.002], ["Si", 0.7178, 0.7225, 0.7231], ["Hf", 0.0937, 0.5027, 0.5329], ["O", 0.107, 0.2224, 0.7]]}, "structure_after_r2scan": {"lattice_angstrom": [[10.852, -0.023, 0.064], [-0.023, 11.027, 0.046], [0.064, 0.046, 10.667]], "sites_fractional": [["O", 0.6519, 0.4174, 0.6425], ["O", 0.7946, 0.8177, 0.295], ["O", 0.7649, 0.7431, 0.0701], ["Hf", 0.0271, 0.7394, 0.7158], ["Hf", 0.8511, 0.8995, 0.1411], ["O", 0.1713, 0.0497, 0.2758], ["Hf", 0.7351, 0.0187, 0.6672], ["Hf", 0.8228, 0.1899, 0.294], ["O", 0.4567, 0.7228, 0.9001], ["O", 0.3326, 0.9378, 0.5144], ["Hf", 0.1294, 0.818, 0.986], ["O", 0.1352, 0.0667, 0.5088], ["O", 0.2373, 0.3987, 0.899], ["Hf", 0.347, 0.0297, 0.9827], ["O", 0.4421, 0.3254, 0.8067], ["O", 0.1325, 0.0138, 0.002], ["O", 0.7389, 0.958, 0.9984], ["Si", 0.3438, 0.7632, 0.8195], ["O", 0.5106, 0.9493, 0.0743], ["O", 0.9207, 0.0648, 0.1461], ["Hf", 0.3459, 0.4324, 0.3721], ["Hf", 0.3283, 0.1074, 0.4139], ["O", 0.2756, 0.1152, 0.8189], ["O", 0.4246, 0.9983, 0.2918], ["O", 0.1608, 0.6929, 0.5786], ["O", 0.413, 0.3905, 0.1881], ["O", 0.048, 0.8915, 0.8259], ["O", 0.5563, 0.5401, 0.3073], ["Hf", 0.6726, 0.6788, 0.2472], ["O", 0.7331, 0.6371, 0.4289], ["Hf", 0.5956, 0.9714, 0.4042], ["O", 0.152, 0.6355, 0.0837], ["Hf", 0.608, 0.4038, 0.1917], ["O", 0.757, 0.9256, 0.5049], ["Hf", 0.6321, 0.3305, 0.8176], ["Hf", 0.2838, 0.2917, 0.7084], ["Hf", 0.3984, 0.9953, 0.6904], ["O", 0.6012, 0.679, 0.6395], ["O", 0.2871, 0.8983, 0.8478], ["Hf", 0.3159, 0.7514, 0.5069], ["O", 0.5596, 0.9829, 0.5953], ["O", 0.5242, 0.1446, 0.4226], ["Hf", 0.6237, 0.2659, 0.5204], ["Hf", 0.8253, 0.5872, 0.9773], ["Hf", 0.5875, 0.5505, 0.5123], ["Hf", 0.9835, 0.1835, 0.558], ["O", 0.9566, 0.0892, 0.3834], ["O", 0.0114, 0.8129, 0.1314], ["O", 0.7905, 0.1732, 0.5017], ["O", 0.781, 0.425, 0.8896], ["O", 0.2457, 0.4142, 0.5724], ["O", 0.504, 0.9786, 0.8477], ["O", 0.9759, 0.6813, 0.9058], ["O", 0.8463, 0.6827, 0.6575], ["O", 0.9867, 0.632, 0.4047], ["O", 0.6967, 0.6558, 0.8618], ["Hf", 0.6034, 0.8213, 0.9561], ["Hf", 0.1145, 0.5324, 0.9137], ["O", 0.9747, 0.8572, 0.5933], ["O", 0.3616, 0.1633, 0.6009], ["Hf", 0.8689, 0.3015, 0.0076], ["O", 0.9126, 0.0857, 0.7106], ["O", 0.0105, 0.2034, 0.9482], ["O", 0.7335, 0.1963, 0.9153], ["O", 0.2748, 0.2699, 0.3627], ["O", 0.4883, 0.3835, 0.4792], ["O", 0.7119, 0.8593, 0.7677], ["O", 0.2737, 0.7623, 0.3157], ["O", 0.9711, 0.4615, 0.0074], ["O", 0.2853, 0.8673, 0.0805], ["O", 0.7245, 0.2536, 0.1358], ["O", 0.7011, 0.3286, 0.3498], ["O", 0.6418, 0.1827, 0.6946], ["O", 0.0573, 0.5362, 0.725], ["O", 0.742, 0.5248, 0.1444], ["O", 0.7, 0.046, 0.249], ["O", 0.5637, 0.3933, 0.001], ["Hf", 0.3842, 0.3297, 0.005], ["Hf", 0.0744, 0.0806, 0.8247], ["O", 0.04, 0.8598, 0.364], ["O", 0.2639, 0.1945, 0.0695], ["O", 0.1895, 0.5345, 0.3555], ["O", 0.3865, 0.7889, 0.6779], ["Hf", 0.0919, 0.1504, 0.1304], ["O", 0.5439, 0.8021, 0.3535], ["Hf", 0.1116, 0.6881, 0.2682], ["Hf", 0.6415, 0.0996, 0.0555], ["Si", 0.0762, 0.9997, 0.3853], ["Hf", 0.8722, 0.7724, 0.4663], ["O", 0.5396, 0.7269, 0.1223], ["O", 0.9612, 0.2797, 0.1879], ["O", 0.4089, 0.6006, 0.4879], ["O", 0.9897, 0.3549, 0.5076], ["Hf", 0.4162, 0.8376, 0.2085], ["O", 0.2136, 0.6895, 0.8453], ["O", 0.48, 0.1698, 0.0064], ["Si", 0.7144, 0.7161, 0.723], ["Hf", 0.0883, 0.5043, 0.5319], ["O", 0.1068, 0.2232, 0.7004]]}, "run_times": ["r²SCAN and HSE06 on the channel's crystal in our DFT code (8 atoms): 52 s on 16 vCPUs (AMD EPYC).", "melt, quench and vibrations of the glass with PET-MAD, 6 runs (99 atoms): 1,576 to 2,757 s each on 4 vCPUs (AMD EPYC).", "r²SCAN relaxation of the glass in our DFT code, 6 runs (99 atoms): 158 to 299 s each on 16 vCPUs (AMD EPYC, Intel Xeon).", "levels of the glass in our DFT code, once with HSE06 and twice with dielectric-dependent PBE0, 6 runs (99 atoms): 419 to 753 s each on 16 vCPUs (AMD EPYC, Intel Xeon).", "melt and quench of the insulator on the channel with PET-MAD, 10 runs (250 atoms): 681 to 1,716 s each on 16 vCPUs (AMD EPYC, Intel Xeon).", "r²SCAN relaxation of the stack in our DFT code, 10 runs (250 atoms): 409 to 1,880 s each on 16 vCPUs (AMD EPYC, Intel Xeon)."]}